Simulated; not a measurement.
{"property": "XPS core-level shifts at a defect", "host": "zinc-blende GaSb", "formula": "GaSb", "space_group": "F-43m", "defect": "a vacancy of Ga next to a vacancy of Sb", "symbol": "v_Ga–v_Sb(0)", "charge": 0, "series": ["Core-level shifts of the host's atoms around native defects in zinc-blende GaSb"], "method": "Every value is calculated by DFT, and not measured, in the plane-wave PAW program VASP 6.6.1. The cell has 216 sites, on a lattice from r²SCAN in our DFT code, with one mean-value k-point, a cutoff of 410 eV, a finer grid for the density than usual and the PAW files Ga_GW and Sb_d_GW. The Ga that gets a hole has Ga_d_GW instead, whose d shell is in the valence, both with the hole and without, but not in the relaxation or the table of atoms. The start is the lowest state of this charge in an earlier search of many sites, shapes and spins, in r²SCAN and HSE06. Its relaxation is in the meta-GGA r²SCAN, as a closed shell. That state's bonds, charges and core levels are used to choose at most three atoms, within 5.5 Å of the defect. On that structure, r²SCAN, the screened hybrid HSE06 and the GGA PBEsol give each one's binding energy as the difference of two total energies (ΔSCF), without and with a whole core hole. Its electron leaves the cell, the valence electrons relax, and the atoms and the other core electrons are held. The hole has no spin, and there is no spin–orbit coupling. Such an energy holds a constant of the PAW file, so only its shift is given, from a reference in the same supercell. Our own code aligns each cell with the perfect one by its far atoms' core levels, and takes out the potential of a charged defect's images, as Kumagai and Oba's point charges (Phys. Rev. B 89, 195205) in the crystal's calculated static permittivity. Bader charges are from critic2, with the smooth valence density summed in the whole density's basins, so they can differ from all-electron ones. The warm-ups start from neutral atoms' density, which in a charged cell draws a harmless warning from VASP's mixer (BRMIX).", "definitions": "A positive shift is to a higher binding energy. It's that between two peaks of one sample, with one Fermi level, in the limit of few defects. A defect that moves the Fermi level also moves all the peaks together, which isn't counted. A charged defect's own potential is counted, with no screening by free carriers or by a nearby defect of the other sign. The initial-state part is from the Kohn–Sham core level in the ground state, and the screening part is the rest, which is negative where the electrons screen the hole better than at the reference. The final state is the one that an SCF with a closed shell reached, and there are no satellites, widths or intensities. Few atoms lie beside a dilute defect, so a shift doesn't show that its peak could be seen. A small v is a vacancy.", "lab_check": "This method missed its lab check, whose mark was a mean miss of 25%. On 36 shifts of a host's atom with one or two known bonds changed, r²SCAN's mean miss was 0.63 eV, or 56% of the measured shifts' mean size (59% in HSE06 and 52% in PBEsol). Of the 34 that were measured at 0.3 eV or more, it gave 33 the right sign and 1 almost no shift, but it gave the smaller shift of Si–H in silicon the wrong sign. All are lines of O, C, Si, Ge or As, so no metal's line was checked, and none was measured at a lone defect in a bulk crystal. They are of the same bond at a surface, at an interface or in a film, where its strain, screening and charge differ. Our shift was too large in 13 of the 14 where our defect was charged (mostly O–H), and too small in 15 of the 22 where it was neutral. On 6 shifts between two forms of a guest, mostly in heavily doped or implanted samples, r²SCAN's mean miss was 2.55 eV (89%), with every sign right. Most of that miss is from two shifts in SiO₂ between forms of opposite charge, which it made about 2.5 times too large.", "known_error": "In our tests in r²SCAN, a cell about twice as large moved 35 shifts at 16 charged defects by a mean 0.02 eV (1.5% of their mean size) and at most 0.08, and 12 shifts at 6 neutral ones by a mean 0.04 eV (6%) and at most 0.15, at a deep defect in silicon. A cutoff of 600 eV with harder PAW files for the light elements moved 20 shifts by a mean 0.01 eV (0.7%). Like atoms' core levels in the perfect cells differ by up to 0.04 eV, and mostly by under 0.01, so a shift of under 0.1 eV means little. Searching 61 defects again, with three times the random moves, found a lower state at 7 of their 183 stable charges (4%).", "notes": ["With one k-point, atoms that should be alike beside a deep defect in silicon can differ in their places and shifts, and the most shifted of them is the one given. This host's narrow gap probably gives it the same error."], "lines": [{"line": "Ga 2p", "atom": "Ga6", "which": "the Ga whose bonds the defect changes most, or one of several such, which is on or near a site of its own, 3.2 Å from the nearest part of the defect", "neighbours_in_r²SCAN": "3 Sb at 2.60 to 2.62 Å", "Bader_charge_in_r²SCAN_e": 0.31, "against": "the line of Ga in the perfect crystal", "no_value": {"r²SCAN": "With the core hole, a level was partly filled."}}, {"line": "Sb 3d", "atom": "Sb3", "which": "the Sb whose bonds the defect changes most, or one of several such, which is on or near a site of its own, 2.3 Å from the nearest part of the defect", "neighbours_in_r²SCAN": "3 Ga at 2.63 to 2.65 Å", "Bader_charge_in_r²SCAN_e": -0.2, "against": "the line of Sb in the perfect crystal", "shift_eV": {"r²SCAN": -0.61, "HSE06": -0.63, "PBEsol": -0.53}, "agreement_between_methods": "The three methods agree on the sign. They span 0.10 eV, or 17% of their mean size.", "parts_in_r²SCAN_eV": {"initial_state": -0.6, "screening": -0.01}, "alignment_and_images_included_in_r²SCAN_eV": -0.08, "reference_sites_in_r²SCAN": [{"neighbours": "4 Ga at 2.65 to 2.66 Å", "Bader_charge_e": -0.31}]}, {"line": "Sb 3d", "atom": "Sb17", "which": "of the Sb at and around the defect, the one with the largest positive initial-state shift, which is on or near a site of its own, 4.4 Å from the nearest part of the defect", "neighbours_in_r²SCAN": "4 Ga at 2.62 to 2.69 Å", "Bader_charge_in_r²SCAN_e": -0.33, "against": "the line of Sb in the perfect crystal", "shift_eV": {"r²SCAN": 0.24, "HSE06": 0.25, "PBEsol": 0.2}, "agreement_between_methods": "The three methods agree on the sign. They span 0.05 eV, or 22% of their mean size.", "parts_in_r²SCAN_eV": {"initial_state": 0.25, "screening": -0.01}, "alignment_and_images_included_in_r²SCAN_eV": -0.08, "reference_sites_in_r²SCAN": [{"neighbours": "4 Ga at 2.65 to 2.66 Å", "Bader_charge_e": -0.31}]}], "structure_in_r²SCAN": {"shape": "A 4-fold site of Sb is empty. A 4-fold site of Ga is empty. The two empty sites are 2.66 Å apart.", "largest_force_eV_per_Å": 0.04, "triplet_above_the_closed_shell_at_this_structure_and_k_point_eV": 0.62, "nearest_and_most_shifted_atoms": {"columns": "atom, x, y and z (Å from the defect's middle), Bader charge (e), and initial-state shift (eV; Ga 2p and Sb 3d) from its own site in the perfect crystal, or for one of the defect's own atoms from its reference. The initial-state shifts of Ga are rough here, with the d shell frozen, which has moved them by up to 0.6 eV, or more than their size", "rows": ["Sb1 -2.085 2.085 -0.561 -0.20 -0.58", "Sb2 -2.105 -0.574 2.080 -0.20 -0.60", "Sb3 0.575 2.106 2.080 -0.20 -0.60", "Ga4 -1.132 -2.598 -2.603 +0.30 +0.66", "Ga5 2.598 1.133 -2.604 +0.30 +0.66", "Ga6 2.603 -2.603 1.130 +0.31 +0.71", "Ga7 -3.736 3.737 0.695 +0.30 -0.22", "Ga8 -3.741 0.686 3.740 +0.29 -0.23", "Ga9 -0.686 3.741 3.739 +0.29 -0.23", "Ga10 -3.803 0.901 -2.170 +0.29 -0.17", "Ga11 -0.901 3.803 -2.170 +0.29 -0.17", "Ga12 -0.911 -2.171 3.801 +0.29 -0.16", "Ga13 2.171 0.911 3.801 +0.29 -0.16", "Ga14 -3.813 -2.184 0.901 +0.29 -0.18", "Ga15 2.184 3.814 0.901 +0.29 -0.18", "Sb16 0.792 -3.853 -3.853 -0.32 +0.25", "Sb17 3.860 -3.859 -0.791 -0.33 +0.25"]}, "primitive_cell_Å": ["3.0663 -3.0663 0.0000", "-3.0662 0.0000 -3.0659", "3.0663 3.0663 0.0000"], "supercell_matrix": [[3, 6, 3], [3, 0, 3], [3, 0, -3]], "nearest_image_Å": 18.4}, "run_times": ["r²SCAN relaxation in VASP, with core levels and a triplet's single point (214 atoms): 9,553 s on 16 vCPUs (AMD EPYC).", "r²SCAN relaxation of the perfect cell in VASP, with core levels (216 atoms): 5,455 s on 16 vCPUs (Intel Xeon).", "r²SCAN single point in VASP, and its Bader charges in critic2, 2 runs (214 to 216 atoms): 3,695 to 4,642 s each on 16 vCPUs (AMD EPYC).", "r²SCAN single points without a core hole and with each, in VASP, from a semilocal warm-up, 4 runs (214 to 216 atoms): 3,869 to 11,146 s each on 16 vCPUs (AMD EPYC).", "HSE06 single point without a core hole, in VASP, from a semilocal warm-up, 2 runs (214 to 216 atoms): 16,073 to 17,369 s each on 16 vCPUs (AMD EPYC, Intel Xeon).", "HSE06 single point with a core hole, in VASP, from a semilocal warm-up, 3 runs (214 to 216 atoms): 15,067 to 17,396 s each on 16 vCPUs (AMD EPYC, Intel Xeon).", "PBEsol single points without a core hole and with each, in VASP, from a semilocal warm-up, 2 runs (214 to 216 atoms): 4,008 to 4,369 s each on 16 vCPUs (AMD EPYC, Intel Xeon).", "PBEsol single point without a core hole, in VASP, from a semilocal warm-up (216 atoms): 2,911 s on 16 vCPUs (AMD EPYC)."]}